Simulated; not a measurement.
{"material": "amorphous SiO₂/largely crystalline HfO₂ with an oxide layer of 75% Ge and 25% Pa", "family": "dipole layers between amorphous silica and largely crystalline hafnia", "design": {"dopant": "Pa", "codopant": "Ge", "share": 75}, "added_cations_1e14_per_cm2": {"Ge": 5.44, "Pa": 1.81}, "method": "Learned potentials made this structure. NEP89 quenched the two films, and PET-MAD relaxed them, and then, with every mass set to 25 u, melted the middle of the stack at 5000 K, held it at 3200 K for 4.5 ps, cooled it to 1400 K in 9 ps and then to 100 K, and relaxed it. r²SCAN at 500 eV (PAW, Γ point, dipole correction) then relaxed it for up to 12 steps, towards 0.12 eV/Å. Atoms tagged 0 stayed where the potentials put them, and those tagged 2 moved as one body. The undoped stacks' and crystalline oxides' values were calculated beforehand in the DFT code, with the same PAW files. A threshold shift is the vacuum step of a blank, which is the same stack with a layer of HfO₂, less this stack's.", "check_against_measurements": "This method missed its check: for six elements, differences between mean shifts were 0.32 V off, where 0.25 was allowed and predicting no change gives 0.44. That supports a large change's direction, and not its size. The other quantities are unchecked. No measured shift was compared for Ge. No measured shift was compared for Pa.", "limits": "There is no silicon channel, gate metal or fixed charge, and the layer was put at the interface by hand. The potentials have no explicit long-range electrostatics. PET-MAD's energies favour large dipoles more than r²SCAN's do, so it probably exaggerates differences between layers. The slab's free faces can set its gap. The melt's height is fixed by an assumed volume for each oxide, which the added thickness mostly repeats.", "note": "This is one small glass. Its step scatters from glass to glass by 0.6 to 1.2 V, depending on the layer, so only the mean of many is a prediction. A state's shares are as the DFT code divides it among the atoms, and another division would give other shares.", "zero_of_the_shifts": "The blank only adds HfO₂ to HfO₂, which should shift nothing, yet its vacuum step lies 0.26 ± 0.05 V from that of the stack with no layer, for an unknown cause. So the zero of these shifts is unsure by about that much, and those from the blank were mostly more negative than the measured ones. This layer's mean shift is negative from the blank and positive from the stack with no layer, so the calculation doesn't show which way it moves a threshold.", "threshold_shift_of_all_cells_V": {"mean": -0.126, "standard_error": 0.066, "cells": 125, "mean_from_the_stack_with_no_layer": 0.135}, "r2SCAN": {"vacuum_step_hafnia_less_silica_eV": -1.904, "slab_gap_eV": 3.194, "highest_filled_state_shares": {"O": 0.96, "Si": 0.02, "Hf": 0.0, "Ge": 0.01, "Pa": 0.0}, "lowest_empty_state_shares": {"O": 0.11, "Si": 0.0, "Hf": 0.02, "Ge": 0.0, "Pa": 0.88}, "threshold_shift_V": 0.075, "largest_force_left_eV_per_angstrom": 0.08, "dopants": {"Ge": {"effective_coordination_number": 4.5, "oxygen_bond_angstrom": 1.813, "share_of_its_oxygens_on_Si": 0.44, "share_of_its_oxygens_on_Hf": 0.4}, "Pa": {"effective_coordination_number": 5.88, "oxygen_bond_angstrom": 2.207, "share_of_its_oxygens_on_Si": 0.23, "share_of_its_oxygens_on_Hf": 0.69}}, "Si_O_Si_bridges": 38, "oxygens_on_one_Si": 20, "O_O_bonds": 0}, "structure_from_the_learned_potentials": {"cell_angstrom": [10.5, 10.5, 29.0], "elements": "O O Si O O Si O O O O Si Si O Si O O Si Si Si O Si O O O Si Si O O O O Si Si O O O O Si O O O O O Si O Si Si O Si O O O O Si O O O O O O O O Si O Si Si Si O O Si O O O O O Hf O O O O O O Hf Hf Hf Hf O Hf Hf O O O O O O O Hf O Hf O O O O O O Hf O Hf Hf O O Hf O Hf O O O O O Hf Hf Hf O O Hf O O O Hf O O O Hf Hf O O Hf O O O O Hf Hf O O Ge O O Ge O O Ge Ge O Pa O Pa Ge Ge O O O O O O O O O O O", "tags": "1001110011011110011100101001010001101000000101000011000101100111111101012112212121111221111122222121122112221122212211111111222211122122121122221111111111111111111111111", "positions_angstrom": [[1.85, 4.302, 9.384], [4.109, 6.675, 7.274], [1.584, 4.051, 7.797], [7.403, 10.29, 14.099], [3.044, 0.824, 14.323], [1.722, 2.368, 17.757], [2.352, 7.379, 5.521], [8.678, 5.124, 7.414], [2.143, 1.71, 9.416], [8.818, 3.483, 9.539], [1.629, 8.667, 6.241], [9.38, 2.67, 10.848], [6.216, 4.299, 15.122], [1.517, 8.878, 9.445], [4.917, 9.935, 13.739], [1.655, 8.47, 7.867], [7.398, 9.168, 8.33], [1.564, 7.999, 12.268], [6.275, 9.084, 13.966], [3.064, 3.061, 11.464], [3.836, 0.393, 6.099], [2.869, 3.189, 7.329], [9.177, 9.266, 11.878], [0.127, 3.354, 7.633], [4.689, 1.009, 14.124], [7.943, 5.652, 6.05], [7.91, 9.407, 5.23], [0.085, 9.625, 9.625], [6.96, 10.434, 7.41], [1.596, 7.754, 10.66], [5.672, 6.67, 7.694], [6.789, 10.482, 5.789], [5.194, 10.15, 5.549], [2.847, 9.77, 9.684], [0.446, 7.099, 13.047], [5.534, 3.272, 6.455], [9.251, 10.021, 10.472], [0.074, 8.82, 5.753], [6.182, 8.06, 8.389], [6.534, 6.389, 6.362], [7.602, 4.289, 5.178], [2.514, 9.981, 5.847], [3.943, 3.288, 6.1], [4.543, 1.173, 10.303], [9.007, 8.393, 5.956], [4.753, 4.994, 15.028], [3.984, 0.674, 7.704], [2.973, 6.073, 6.268], [8.116, 2.613, 7.081], [3.692, 1.853, 5.345], [8.76, 3.121, 12.277], [0.461, 2.913, 11.055], [9.042, 3.619, 7.929], [3.614, 4.779, 5.446], [7.008, 1.477, 5.145], [4.566, 6.174, 10.905], [8.846, 6.849, 5.403], [8.584, 2.453, 15.25], [6.875, 5.636, 11.367], [8.65, 8.45, 7.554], [5.913, 5.393, 8.662], [3.409, 0.708, 9.23], [9.147, 1.114, 10.566], [4.566, 2.438, 11.337], [1.886, 3.01, 10.362], [5.721, 5.143, 10.282], [7.859, 9.581, 9.773], [3.522, 3.874, 14.903], [7.038, 2.917, 5.915], [5.474, 3.564, 10.596], [1.665, 5.462, 7.019], [6.358, 8.087, 12.682], [0.467, 6.02, 23.849], [4.228, 0.399, 18.322], [10.409, 6.147, 18.305], [8.107, 7.761, 21.84], [5.386, 0.765, 22.035], [6.63, 9.568, 20.07], [8.151, 2.509, 23.795], [3.991, 9.467, 20.239], [0.461, 2.52, 23.854], [7.998, 7.75, 16.389], [2.637, 7.778, 19.638], [7.946, 4.319, 16.08], [3.146, 4.206, 19.62], [0.46, 9.522, 23.855], [6.859, 4.26, 23.422], [5.314, 6.309, 18.067], [4.434, 5.848, 16.374], [9.27, 9.538, 20.181], [4.014, 2.379, 20.201], [6.544, 2.286, 19.775], [8.107, 4.258, 21.837], [8.151, 9.506, 23.8], [5.386, 4.265, 22.032], [1.609, 7.771, 23.426], [0.136, 0.768, 22.038], [2.749, 0.706, 19.731], [2.857, 7.776, 21.839], [8.757, 9.688, 16.146], [1.489, 0.74, 17.91], [8.107, 0.757, 21.842], [5.386, 7.768, 22.034], [9.106, 7.956, 18.212], [5.284, 2.235, 18.127], [0.134, 7.77, 22.039], [4.271, 2.516, 22.321], [6.857, 7.761, 23.425], [0.895, 3.212, 13.814], [1.098, 7.879, 18.26], [1.607, 0.77, 23.429], [8.156, 6.005, 23.795], [9.522, 2.515, 22.323], [6.581, 0.4, 17.905], [5.71, 2.514, 23.849], [2.902, 9.522, 23.799], [9.25, 4.704, 14.41], [1.555, 2.739, 19.363], [7.93, 0.743, 19.671], [0.02, 9.69, 18.489], [7.528, 0.879, 16.079], [4.097, 8.055, 18.268], [1.084, 9.42, 15.128], [7.824, 7.84, 19.782], [2.858, 4.268, 21.836], [2.908, 6.02, 23.79], [2.905, 2.523, 23.798], [9.524, 6.014, 22.323], [6.762, 6.092, 19.737], [7.093, 5.944, 17.043], [1.703, 5.545, 19.024], [9.52, 9.517, 22.326], [6.856, 0.76, 23.426], [5.076, 4.299, 18.667], [5.714, 6.014, 23.846], [4.274, 6.017, 22.317], [9.068, 2.528, 20.21], [0.136, 4.265, 22.038], [9.368, 6.121, 20.102], [8.902, 7.524, 14.469], [1.612, 4.268, 23.424], [4.27, 9.518, 22.325], [5.709, 9.513, 23.853], [2.857, 0.774, 21.843], [2.361, 9.732, 13.966], [9.165, 4.427, 18.0], [5.018, 1.969, 12.834], [1.784, 3.974, 15.089], [9.193, 0.691, 18.156], [5.565, 1.334, 15.469], [9.65, 2.859, 13.788], [5.323, 9.487, 18.753], [9.961, 1.066, 13.645], [7.789, 4.12, 19.578], [6.504, 8.156, 18.088], [9.689, 9.58, 13.903], [5.638, 6.548, 12.314], [10.246, 6.226, 14.564], [1.049, 3.198, 16.554], [1.211, 9.65, 12.501], [6.352, 8.267, 15.349], [4.785, 5.897, 13.68], [2.927, 8.162, 13.211], [9.653, 6.32, 16.371], [1.351, 5.67, 15.14], [3.944, 6.126, 20.115], [1.469, 9.639, 19.948], [3.314, 2.802, 17.68], [7.081, 2.859, 17.286]]}, "structure_after_r2SCAN": {"cell_angstrom": [10.5, 10.5, 29.0], "elements": "O O Si O O Si O O O O Si Si O Si O O Si Si Si O Si O O O Si Si O O O O Si Si O O O O Si O O O O O Si O Si Si O Si O O O O Si O O O O O O O O Si O Si Si Si O O Si O O O O O Hf O O O O O O Hf Hf Hf Hf O Hf Hf O O O O O O O Hf O Hf O O O O O O Hf O Hf Hf O O Hf O Hf O O O O O Hf Hf Hf O O Hf O O O Hf O O O Hf Hf O O Hf O O O O Hf Hf O O Ge O O Ge O O Ge Ge O Pa O Pa Ge Ge O O O O O O O O O O O", "tags": "1001110011011110011100101001010001101000000101000011000101100111111101012112212121111221111122222121122112221122212211111111222211122122121122221111111111111111111111111", "positions_angstrom": [[1.851, 4.33, 9.377], [4.109, 6.675, 7.274], [1.584, 4.051, 7.797], [7.55, 10.411, 14.132], [3.068, 0.988, 14.248], [1.667, 2.492, 17.424], [2.352, 7.379, 5.521], [8.678, 5.124, 7.414], [2.145, 1.737, 9.41], [8.776, 3.558, 9.526], [1.629, 8.667, 6.241], [9.358, 2.677, 10.756], [6.255, 4.434, 14.921], [1.573, 8.919, 9.415], [5.015, 10.172, 13.772], [1.655, 8.47, 7.867], [7.398, 9.168, 8.33], [1.709, 8.126, 12.187], [6.362, 9.288, 13.867], [3.047, 3.114, 11.453], [3.836, 0.393, 6.099], [2.869, 3.189, 7.329], [9.251, 9.448, 11.856], [0.127, 3.354, 7.633], [4.706, 1.243, 14.116], [7.943, 5.652, 6.05], [7.91, 9.407, 5.23], [0.132, 9.64, 9.597], [6.96, 10.434, 7.41], [1.699, 7.789, 10.609], [5.672, 6.67, 7.694], [6.789, 10.482, 5.789], [5.194, 10.15, 5.549], [2.889, 9.82, 9.684], [0.515, 7.317, 12.954], [5.534, 3.272, 6.455], [9.285, 10.067, 10.382], [0.074, 8.82, 5.753], [6.182, 8.06, 8.389], [6.534, 6.389, 6.362], [7.602, 4.289, 5.178], [2.514, 9.981, 5.847], [3.943, 3.288, 6.1], [4.562, 1.286, 10.279], [9.007, 8.393, 5.956], [4.802, 5.143, 14.801], [3.984, 0.674, 7.704], [2.973, 6.073, 6.268], [8.116, 2.613, 7.081], [3.692, 1.853, 5.345], [8.713, 2.997, 12.202], [0.429, 2.919, 10.995], [9.042, 3.619, 7.929], [3.614, 4.779, 5.446], [7.008, 1.477, 5.145], [4.634, 6.377, 10.816], [8.846, 6.849, 5.403], [8.697, 2.612, 15.113], [6.932, 5.799, 11.317], [8.65, 8.45, 7.554], [5.913, 5.393, 8.662], [3.431, 0.764, 9.226], [9.151, 1.154, 10.326], [4.568, 2.553, 11.315], [1.875, 3.037, 10.349], [5.754, 5.26, 10.278], [7.886, 9.54, 9.776], [3.575, 4.025, 14.6], [7.038, 2.917, 5.915], [5.464, 3.71, 10.641], [1.665, 5.462, 7.019], [6.39, 8.375, 12.517], [0.394, 6.116, 23.521], [4.233, 0.5, 18.009], [10.355, 6.205, 18.088], [8.035, 7.858, 21.512], [5.314, 0.862, 21.707], [6.563, 9.669, 19.794], [8.079, 2.606, 23.467], [3.93, 9.586, 19.921], [0.389, 2.616, 23.526], [8.002, 7.782, 16.158], [2.539, 7.844, 19.289], [8.023, 4.466, 15.837], [3.136, 4.278, 19.291], [0.387, 9.619, 23.527], [6.787, 4.357, 23.094], [5.267, 6.406, 17.84], [4.404, 5.95, 16.148], [9.222, 9.673, 19.797], [3.891, 2.49, 19.928], [6.441, 2.339, 19.397], [8.035, 4.355, 21.509], [8.079, 9.603, 23.472], [5.314, 4.362, 21.704], [1.537, 7.868, 23.098], [0.064, 0.864, 21.71], [2.712, 0.808, 19.392], [2.785, 7.873, 21.511], [9.049, 9.672, 16.046], [1.412, 0.876, 17.585], [8.035, 0.854, 21.514], [5.314, 7.865, 21.706], [9.063, 7.96, 17.96], [5.271, 2.302, 17.558], [0.062, 7.867, 21.711], [4.199, 2.613, 21.993], [6.785, 7.858, 23.097], [0.957, 3.37, 13.53], [1.024, 7.968, 17.882], [1.535, 0.867, 23.101], [8.084, 6.102, 23.467], [9.45, 2.612, 21.996], [6.602, 0.46, 17.585], [5.638, 2.61, 23.521], [2.83, 9.618, 23.472], [9.283, 4.804, 14.099], [1.487, 2.928, 18.998], [7.853, 0.844, 19.375], [-0.041, 9.764, 18.075], [7.857, 0.964, 16.045], [4.038, 8.156, 17.971], [1.253, 9.47, 15.041], [7.759, 7.908, 19.495], [2.786, 4.365, 21.508], [2.835, 6.117, 23.462], [2.832, 2.62, 23.47], [9.452, 6.111, 21.995], [6.702, 6.182, 19.48], [7.093, 6.036, 16.846], [1.675, 5.754, 18.849], [9.448, 9.614, 21.998], [6.784, 0.857, 23.098], [5.082, 4.34, 18.322], [5.642, 6.111, 23.518], [4.202, 6.114, 21.99], [8.955, 2.6, 19.894], [0.064, 4.362, 21.71], [9.307, 6.23, 19.842], [8.929, 7.612, 14.269], [1.54, 4.365, 23.096], [4.198, 9.614, 21.997], [5.637, 9.61, 23.525], [2.785, 0.871, 21.515], [2.506, 9.85, 13.886], [9.154, 4.513, 17.804], [5.071, 2.128, 12.802], [1.841, 4.128, 14.806], [9.114, 0.886, 17.771], [5.505, 1.649, 15.481], [9.737, 2.919, 13.64], [5.258, 9.565, 18.484], [10.1, 1.126, 13.7], [7.64, 4.161, 19.241], [6.452, 8.251, 17.827], [9.871, 9.635, 13.811], [5.72, 6.804, 12.182], [10.259, 6.306, 14.331], [1.03, 3.358, 16.231], [1.344, 9.772, 12.421], [6.383, 8.361, 15.173], [4.877, 6.141, 13.538], [3.083, 8.298, 13.109], [9.594, 6.276, 16.115], [1.378, 5.809, 14.915], [3.95, 6.208, 19.765], [1.434, 9.724, 19.54], [3.272, 2.869, 17.342], [7.198, 3.003, 17.085]]}, "run_times": ["melt and quench of 2 cells with the learned potential PET-MAD, 64 runs (169 atoms): 3,075 to 6,263 s each on 4 vCPUs (AMD EPYC, Intel Xeon).", "r²SCAN relaxation, 128 runs (169 atoms): 196 to 2,552 s each on 16 vCPUs (AMD EPYC, Intel Xeon).", "HSE06 single point, 4 runs (169 atoms): 433 to 587 s each on 16 vCPUs (AMD EPYC)."]}